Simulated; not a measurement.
{"formula": "PbSnGeCl6", "space_group": "P4_2nm", "property": "Mössbauer parameters", "of": {"nucleus": "119Sn"}, "method": {"name": "r²SCAN+rVV10", "program": "dft", "known_error": "In our tests its isomer shifts missed 27 measured ones by 0.12 mm/s on average, and its splittings were typically a quarter off, and too large for tin(II)."}, "notes": ["The parameters are for atoms at rest. Velocities are for the γ ray of 23.87 keV. The splitting has the sign of eQVzz, for the excited level's tabulated quadrupole moment Q of −132 mb (Stone, IAEA, INDC(NDS)-0833, 2021).", "The isomer shift is against CaSnO₃ or SnO₂, from the density at the nucleus by a straight line that is fitted to the measured shifts of 27 sites. How well it ranks similar crystals hasn't been tested.", "Spin–orbit coupling is left out, which can move the gradients at and beside Pb and Sn. In our tests it moved some heavy elements' by next to nothing, and Bi's in Bi₂Se₃ by over half.", "Where the asymmetry is near 1, the signs and Vzz's axis say little.", "The remaining notes are on the crystal's structure and ground state.", "Without spin–orbit coupling, the gap in r²SCAN+rVV10 of a halide of Tl or Pb is typically about 10% too narrow.", "With spin–orbit coupling a gap in r²SCAN+rVV10 is usually too narrow, so it needn't be nearer the real one than the gap without."], "structure": {"cell": {"a": 6.552, "c": 12.536}, "sites": [["Pb", "2a", 0, 0, 0], ["Sn", "2a", 0, 0, 0.3319], ["Ge", "2a", 0, 0, 0.6667], ["Cl", "4c", 0.1915, 0.1915, 0.5069], ["Cl", "4c", 0.1968, 0.1968, 0.821], ["Cl", "4c", 0.2136, 0.2136, 0.1685]], "relaxed_in": "r²SCAN+rVV10", "starting_structure": "a calculated one from the Alexandria database"}, "values": {"sites": {"Sn": {"isomer_shift_mm_per_s": 4.35, "quadrupole_splitting_mm_per_s": -0.2, "Vzz_1e21_V_per_m2": 2.17, "asymmetry": 0.85, "Vzz_axis": "at right angles to c"}}}, "ground_state": {"method": "r²SCAN+rVV10", "program": "dft", "energy_above_hull_meV_per_atom": 90, "magnetic_order": "none"}, "notes_on_the_results": {"notes": ["By Löwdin's projections, Sn's valence shell holds 1.95 s and 1.29 p electrons, of which the p orbital along the axis of Vzz holds 0.41 electrons, and the two across it 0.44 each on average. These counts move charge from anions to cations, so they compare only between sites with like neighbours, and to about 0.03 electron. In our tests an imbalance of under 0.2 electron followed the gradient poorly. In a few test crystals an s electron was worth about +3.6 mm/s of shift, and a p electron −0.4."]}, "run_times": {"this_property": ["r²SCAN+rVV10 single point with electric field gradients (18 atoms, 64 k-points): 60 s on 4 vCPUs (Intel Xeon).", "r²SCAN+rVV10 single point (18 atoms, 64 k-points): 77 s on 4 vCPUs (Intel Xeon).", "Together these used 9.1 vCPU-minutes."]}}